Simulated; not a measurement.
{"formula": "C8H20N2O10", "space_group": "P2_1/c", "property": "effective masses", "method": {"name": "r²SCAN+rVV10 without spin–orbit coupling or phonons, as the bare bands' conductivity masses, averaged over each edge's carriers at 300 K", "program": "The DFT code and BoltzTraP2 26.3.1"}, "notes": ["A carrier's mass is the harmonic mean over directions.", "The distance to the next band is the least at one k-point, among the states within 0.1 eV of the edge.", "A density-of-states mass gives the effective density of states at 300 K, and can lie under the conductivity mass where a band isn't parabolic.", "Values are capped at 50 mₑ. A heavier mass is only rough, and the interpolation's noise can make it far too light.", "Coordinates of k are in the reciprocal axes of the conventional cell.", "The remaining notes are on the crystal's structure and ground state.", "In a crystal of molecules, the gap in r²SCAN+rVV10 was typically 35 to 45% narrower than by G₀W₀ in our tests."], "caution": "Some of these results are doubtful; see the notes after them.", "values": {"electron_mass_mₑ": "over 50", "electron_masses_by_direction_mₑ": {"at 12° from [10−1]": "over 50", "at 30° from the normal to the bc plane": "over 50", "along b": "over 50"}, "electron_density_of_states_mass_mₑ": 23, "effective_density_of_conduction_states_at_300_K_per_cm3": 2.7e+21, "conduction_bottom_at": "zone-boundary point k = (0.5, 0, 0)", "distance_to_the_next_conduction_band_eV": 0.0, "hole_mass_mₑ": 19, "hole_masses_by_direction_mₑ": {"at 16° from [10−1]": 10, "along b": 22, "at 34° from [101]": "over 50"}, "hole_density_of_states_mass_mₑ": 15, "effective_density_of_valence_states_at_300_K_per_cm3": 1.5e+21, "valence_top_at": "zone-boundary point k = (0.5, 0, 0)", "distance_to_the_next_valence_band_eV": 0.0}, "structure": {"cell": {"a": 4.843, "b": 11.035, "c": 12.811, "beta": 106.8}, "sites": [["C", "4e", 0.0166, 0.152, 0.3956], ["C", "4e", 0.0951, 0.5268, 0.4663], ["C", "4e", 0.3956, 0.1719, 0.729], ["C", "4e", 0.4674, 0.7117, 0.8568], ["H", "4e", 0.0194, 0.1277, 0.3132], ["H", "4e", 0.0522, 0.2496, 0.4073], ["H", "4e", 0.1902, 0.102, 0.4531], ["H", "4e", 0.162, 0.182, 0.6974], ["H", "4e", 0.2649, 0.6347, 0.0197], ["H", "4e", 0.3426, 0.017, 0.8094], ["H", "4e", 0.318, 0.5352, 0.6975], ["H", "4e", 0.4238, 0.6479, 0.4492], ["H", "4e", 0.4169, 0.5108, 0.1913], ["H", "4e", 0.4733, 0.2295, 0.801], ["O", "4e", 0.051, 0.0076, 0.87], ["O", "4e", 0.2588, 0.6183, 0.0941], ["O", "4e", 0.2843, 0.6022, 0.5159], ["O", "4e", 0.3033, 0.6444, 0.8875], ["O", "4e", 0.4585, 0.1798, 0.1079], ["N", "4e", 0.4656, 0.0448, 0.7597]], "relaxed_in": "r²SCAN+rVV10", "starting_structure": "a measured one from the Crystallography Open Database"}, "ground_state": {"method": "r²SCAN+rVV10", "program": "dft", "energy_above_hull_meV_per_atom": 130, "magnetic_order": "none"}, "notes_on_the_results": {"notes": ["Electrons, whose edge lies at the zone-boundary point k = (0.5, 0, 0): 160 mₑ at 12° from [10−1], 180 at 30° from the normal to the bc plane and 230 along b, with a harmonic mean of 190. Their density-of-states mass, with all bands and valleys, is 22.7 mₑ. At the edge's own wavevector, the next band lies 0.03 eV higher. Among the states within 0.1 eV of the edge, that vertical distance falls to zero.", "Holes, whose edge lies at the zone-boundary point k = (0.5, 0, 0): 9.96 mₑ at 16° from [10−1], 22.2 along b and 110 at 34° from [101], with a harmonic mean of 19.4. Their density-of-states mass, with all bands and valleys, is 15.0 mₑ. At the edge's own wavevector, the next band lies 0.12 eV lower. Among the states within 0.1 eV of the edge, that vertical distance falls to zero.", "A check of the slopes at some points suggests that the interpolation makes the holes about 8% too heavy.", "The remaining notes are on the crystal's structure and ground state.", "Its volume ends 7% smaller than in the measured structure from which it began. The calculation leaves out thermal and zero-point expansion."], "on_the_method": {"known_error": "We have no test on crystals of molecules or on bands as narrow as its electrons' and holes', whose masses depend strongly on the functional, and whose real carriers often hop as small polarons."}}, "run_times": {"this_property": ["r²SCAN+rVV10 single point with band energies, 5 runs (80 atoms, 20 k-points): from 13 s (bands at 30 k-points) to 2.6 min (bands at 320 k-points) on 16 vCPUs, summing to 6.0 min.", "BoltzTraP2, band interpolation and Boltzmann transport (80 atoms, 9 bands, 198 irreducible k-points): 3 s on 4 vCPUs (AMD EPYC).", "Together these used 97 vCPU-minutes."]}}